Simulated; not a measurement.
{"formula": "SrSiO3", "space_group": "P2_1/c", "property": "Seebeck coefficient against doping and temperature", "of": {"carriers": "holes"}, "method": {"name": "Boltzmann equation at a constant relaxation time, on r²SCAN's bands with spin–orbit coupling", "program": "The DFT code and BoltzTraP2 26.3.1", "known_error": "In our only tests with gaps over 1 eV in r²SCAN, on three oxides and TiCoSb, whose gaps reach 2.2 eV, it fell short of all 14 measured coefficients, typically by a third. Our checks add no k-points between the lines that a note describes, so a value can occasionally be off by several times what they show, above all where many bands cross near an edge, as in a supercell."}, "notes": ["Each mass is that of one parabolic band with as many holes and the same conductivity or Seebeck coefficient.", "While one sign of carrier conducts, the coefficient depends on how the relaxation time changes with energy, and not on its length. The second set of values has scattering in proportion to the density of states, which in doped crystals missed measurements by more, nearly always falling short, and sometimes had the wrong sign.", "Doping only moves the Fermi level in the static crystal's bands, which is crude at 10²¹ per cm³. Phonon drag and polarons are left out, and whether the crystal can be so doped or so heated isn't calculated.", "The remaining notes are on the crystal's structure and ground state.", "The measured crystal that matches it was made under high pressure, and may be only metastable at normal pressure.", "A real form can lie above another if it is made at high pressure or temperature. DFT can also misrank two forms, as r²SCAN puts rutile above anatase, and hcp Co above bcc.", "The gap in r²SCAN is typically 20 to 30% too narrow, by our tests."], "caution": "Some of these results are doubtful; see the notes after them.", "values": {"net_doping_per_cm3": [1e+18, 1e+19, 1e+20, 1e+21], "seebeck_coefficient_microvolt_per_K": {"300 K": [758, 560, 361, 158], "600 K": [782, 583, 384, 179], "900 K": [799, 600, 401, 198]}, "seebeck_coefficient_with_scattering_by_density_of_states_microvolt_per_K": {"300 K": [769, 571, 373, 175], "600 K": [790, 591, 392, 186], "900 K": [799, 600, 401, 196]}, "seebeck_coefficient_by_axis_microvolt_per_K": {"best conducting": {"300 K": [766, 567, 368, 161], "600 K": [781, 582, 383, 176], "900 K": [792, 593, 394, 190]}, "second": {"300 K": [722, 524, 326, null], "600 K": [null, null, null, null], "900 K": [null, null, null, null]}, "third": {"300 K": [698, 499, 300, null], "600 K": [811, 613, 416, 236], "900 K": [908, 709, 512, 324]}}, "conductivity_over_relaxation_time_1e18_per_ohm_m_s": {"300 K": [0.003, 0.03, 0.3, 2.8], "600 K": [0.0024, 0.024, 0.24, 2.2], "900 K": [0.0018, 0.018, 0.18, 1.7]}, "conductivity_over_relaxation_time_by_axis_1e18_per_ohm_m_s": {"best conducting": {"300 K": [0.0076, 0.076, 0.76, 7.5], "600 K": [0.0062, 0.062, 0.61, 5.8], "900 K": [0.0046, 0.046, 0.46, 4.2]}, "second": {"300 K": [0.0012, 0.012, 0.11, null], "600 K": [null, null, null, null], "900 K": [null, null, null, null]}, "third": {"300 K": [0.00021, 0.0021, 0.02, null], "600 K": [0.00014, 0.0014, 0.013, 0.12], "900 K": [0.00014, 0.0014, 0.014, 0.15]}}, "fermi_level_below_the_valence_band_top_eV": {"300 K": [-0.18, -0.12, -0.06, 0.01], "600 K": [-0.39, -0.27, -0.15, -0.02], "900 K": [-0.62, -0.44, -0.26, -0.07]}, "conductivity_mass_in_electron_masses": {"300 K": [9.4, 9.4, 9.4, 9.9], "600 K": [12, 12, 12, 13], "900 K": [16, 16, 16, 17]}, "seebeck_mass_in_electron_masses": {"300 K": [7.8, 7.8, 7.7, 6.6], "600 K": [4.7, 4.7, 4.6, 4.0], "900 K": [3.5, 3.5, 3.5, 3.2]}, "highest_power_factor_over_relaxation_time_1e10_W_per_m_K2_s": {"300 K": 7.3, "600 K": 7.1, "900 K": 6.6}, "doping_at_that_power_factor_per_cm3": {"300 K": 7e+20, "600 K": 8e+20, "900 K": 1e+21}, "seebeck_coefficient_at_that_power_factor_microvolt_per_K": {"300 K": 189, "600 K": 197, "900 K": 198}, "gap_of_these_bands_eV": 5.48}, "structure": {"cell": {"a": 7.476, "b": 6.079, "c": 13.487, "beta": 117}, "sites": [["Sr", "4e", 0.2151, 0.0994, 0.1256], ["Sr", "4e", 0.2565, 0.5907, 0.3404], ["Si", "4e", 0.1586, 0.0881, 0.4081], ["Si", "4e", 0.4505, 0.6498, 0.1183], ["O", "4e", 0.0122, 0.6163, 0.8529], ["O", "4e", 0.0564, 0.176, 0.8997], ["O", "4e", 0.3072, 0.0898, 0.3441], ["O", "4e", 0.318, 0.0596, 0.5422], ["O", "4e", 0.3979, 0.629, 0.5471], ["O", "4e", 0.4333, 0.6737, 0.2312]], "relaxed_in": "r²SCAN", "starting_structure": "a measured one from the Crystallography Open Database"}, "ground_state": {"method": "r²SCAN", "program": "dft", "energy_above_hull_meV_per_atom": 26, "magnetic_order": "none"}, "notes_on_the_results": {"notes": ["The holes are so heavy that they may hop rather than move in bands, which the calculation assumes.", "The bands have a gap of 5.48 eV, against a gap of 5.48 eV without spin–orbit coupling.", "The sums count the calculated bands' states within 1.2 eV of the band edges, with BoltzTraP2's limit on the Fermi function's argument (fd._FD_XMAX) set to 60. For the second set, our script finds the mean squared velocity at each energy in bins of 0.005 meV, on up to eight randomly shifted k-meshes.", "BoltzTraP2 interpolated the bands from 508 k-points that symmetry leaves distinct, and misses further points near the edges by about 1 meV. The crystal's lattice planes lie up to 12.0 Å apart, so each k-point near a band edge was put on a line of 16 across the zone, at right angles to those planes. As a check, the sums were repeated with lines of half as many, and with a Fourier series that is smoother from one line to the next, each time with other random shifts. That changes the given tables of Seebeck coefficients and conductivities by 5% or less, with a coefficient's size taken as at least 86 μV/K and at most 500. Any that it changes by over 5%, or doesn't give, is null, as is an axis's coefficient wherever its conductivity is. So is any mass or power factor that rests on one, or itself changes by over 10%, or whose best doping isn't settled.", "The values without an axis are for grains of all orientations side by side. In so low a symmetry the axes are the conductivity's principal ones, which are found anew at each doping and temperature. It can conduct under 5% as well along the third as it does at best, so the coefficient there is of little use.", "The highest power factor is sought among the dopings of 10¹⁷ to 10²¹ per cm³ that give the coefficient the carriers' own sign, and leave the Fermi level within 0.5 eV of the gap. At 900 K it is still rising at one of those limits.", "The remaining notes are on the crystal's structure and ground state.", "The crystal lies 26 meV per atom above another structure of this formula, a measured one (COD 2006166) in space group C2/c."]}, "run_times": {"this_property": ["r²SCAN+SOC single point with band energies, 3 runs (40 atoms, 18 k-points): from 48 s (bands at 28 k-points) to 1.9 min (bands at 74 k-points) on 16 vCPUs (AMD EPYC), summing to 3.7 min.", "r²SCAN+SOC single point with band energies, 3 runs (40 atoms, 18 k-points, bands at 137 k-points): 6.8 to 13 min each on 16 vCPUs (Intel Xeon), summing to 27 min.", "BoltzTraP2, band interpolation and Boltzmann transport, 3 runs (40 atoms, 26 bands): from 26 s (258 irreducible k-points) to 52 s (508 irreducible k-points) on 4 vCPUs (AMD EPYC), summing to 1.9 min.", "Together these used 8.4 vCPU-hours."]}}